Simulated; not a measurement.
{"formula": "HfMnAl5", "space_group": "P4/mmm", "property": "altermagnetism and spin splitting", "method": {"name": "r²SCAN", "program": "dft", "known_error": "Its classing of a given order agreed with a second analysis for all 137 antiferromagnets in our tests, so it is as sure as the calculated order and structure."}, "notes": ["In the calculated order, spins are opposed in all of the Mn–Mn pairs at 4.18 Å and in none at 5.91 Å. The real crystal's pattern can be another.", "The values leave out spin–orbit coupling.", "The remaining notes are on the crystal's structure and ground state.", "r²SCAN can give a metal moments that are too large, or that the real one lacks, and can choose the wrong order."], "values": {"is_altermagnet": false, "largest_spin_moment_within_a_sphere_μB": 2.33}, "structure": {"cell": {"a": 4.18, "c": 6.639}, "sites": [["Hf", "1a", 0, 0, 0], ["Mn", "1b", 0, 0, 0.5], ["Al", "1c", 0.5, 0.5, 0], ["Al", "4i", 0, 0.5, 0.3017]], "relaxed_in": "r²SCAN", "starting_structure": "a calculated one from the Alexandria database"}, "ground_state": {"method": "r²SCAN", "program": "dft", "energy_above_hull_meV_per_atom": 66, "magnetic_order": "antiferromagnetic"}, "notes_on_the_results": {"notes": ["It isn't an altermagnet, since a translation takes one spin's atoms to the other's, which makes the two spins' bands the same at every k-point. None of the orders that were searched is one."]}}